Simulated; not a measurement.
{"formula": "W3Mo", "space_group": "Cmcm", "property": "electric field gradients and quadrupole couplings", "method": {"name": "r²SCAN", "program": "dft", "known_error": "In our tests on 74 crystals, 83 quadrupole couplings of various elements lay typically 10% from the measured ones, and within 25% four times in five, though small ones can be far off."}, "notes": ["The gradients are for atoms at rest. Vzz is the tensor's principal value of largest size. A coupling is the size of eQVzz/h, for the isotope's tabulated quadrupole moment Q (Stone, IAEA, INDC(NDS)-0833, 2021). A site's number counts its element's sites in the structure's order.", "Spin–orbit coupling is left out, which can move the gradients at and beside W. In our tests it moved some heavy elements' by next to nothing, and Bi's in Bi₂Se₃ by over half.", "We haven't compared a gradient at W1 and W2 with measurement, so the known error doesn't cover it."], "caution": "Some of these results are doubtful; see the notes after them.", "structure": {"cell": {"a": 6.323, "b": 8.954, "c": 4.475}, "sites": [["W", "4c", 0, 0.1246, 0.25], ["W", "8g", 0.2496, 0.375, 0.25], ["Mo", "4c", 0, 0.6254, 0.25]], "relaxed_in": "r²SCAN", "starting_structure": "a calculated one from the Alexandria database"}, "values": {"sites": {"W1": {"Vzz_1e21_V_per_m2": 0.55, "asymmetry": 0.32}, "W2": {"Vzz_1e21_V_per_m2": -2.03, "asymmetry": 0.9}, "Mo": {"Vzz_1e21_V_per_m2": 0.15, "asymmetry": 0.87, "Vzz_axis": "along c", "isotope": "95Mo", "quadrupole_coupling_size_MHz": 0.08, "highest_NQR_line_MHz": 0.022}}}, "ground_state": {"method": "r²SCAN", "program": "dft", "energy_above_hull_meV_per_atom": 2, "magnetic_order": "none"}, "notes_on_the_results": {"notes": ["At Mo, a coarser mesh of k-points changes the gradient by 23%.", "By Löwdin's projections, Mo's d orbitals hold 5.31 electrons, and dxy + dx²−y² − (dxz + dyz)/2 − dz² is 0.00, with z along the axis of Vzz. These counts move charge from anions to cations, so they compare only between sites with like neighbours, and to about 0.03 electron. A positive imbalance makes Vzz more positive, but uneven p orbitals, which aren't counted, often outweigh it.", "At W1 and W2, a coarser mesh of k-points may change the gradient by up to a quarter, or by 0.04 × 10²¹ V/m² where it is small.", "Where the asymmetry is near 1, Vzz's sign and axis say little."]}, "run_times": {"this_property": ["r²SCAN single point with electric field gradients, 2 runs (8 atoms): 10 s (1,400 k-points) and 18 s (3,042 k-points) on 16 vCPUs (AMD EPYC).", "r²SCAN single point (8 atoms, 672 k-points): 25 s on 4 vCPUs (AMD EPYC).", "Together these used 9.1 vCPU-minutes."]}}